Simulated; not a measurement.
{"formula": "GeBrF", "space_group": "P2_1/m", "property": "spin–orbit splittings at the band edges", "method": {"name": "r²SCAN with spin–orbit coupling", "program": "dft", "known_error": "In our tests on 11 semiconductors with no atom heavier than tellurium, r²SCAN's split-off energies were typically 5% under the measured ones (in Carrier and Wei, arXiv:cond-mat/0403409), while its gaps are usually too narrow, and its spin splittings have had only one test against measurement (Sakano et al., arXiv:1205.3005)."}, "notes": ["The bands, and so the gap, were made self-consistent with spin–orbit coupling, with no atom moved.", "The crystal has an inversion, which with time reversal keeps every level twofold, so no band's spins are split.", "Coordinates of k are in the reciprocal axes of the conventional cell.", "The remaining notes are on the crystal's structure and ground state.", "The gap of a halide in r²SCAN+rVV10 is typically 25 to 35% too narrow, by our tests."], "caution": "The crystal's structure or ground state is in some doubt; see the notes after the results.", "structure": {"cell": {"a": 5.019, "b": 5.426, "c": 5.9, "beta": 120.97}, "sites": [["Ge", "2e", 0.3322, 0.25, 0.172], ["Br", "2e", 0.2835, 0.25, 0.5688], ["F", "2a", 0, 0, 0]], "relaxed_in": "r²SCAN+rVV10", "starting_structure": "a calculated one from the Alexandria database"}, "values": {"r²SCAN_gap_without_the_coupling_eV": 2.78, "r²SCAN_gap_with_the_coupling_eV": 2.75, "valence_top_at": "near k = (0, 0.3, 0.49)", "conduction_bottom_at": "near k = (0.01, 0, −0.5)", "valence_spin_splitting_meV": 0, "valence_spin_splitting_coefficient_α_eV_Å": 0, "conduction_spin_splitting_meV": 0, "conduction_spin_splitting_coefficient_α_eV_Å": 0}, "ground_state": {"method": "r²SCAN+rVV10", "program": "dft", "energy_above_hull_meV_per_atom": 40, "magnetic_order": "none"}, "notes_on_the_results": {"notes": ["Without the coupling, neither edge is a threefold level that lies clear of the other bands, so no split-off energy is given.", "The remaining notes are on the crystal's structure and ground state.", "The crystal's relaxation moved far from the starting structure."]}, "run_times": {"this_property": ["r²SCAN single point, 2 runs (6 atoms): 3 s (72 k-points) and 14 s (280 k-points) on 4 vCPUs (Intel Xeon).", "r²SCAN single point with band energies, 3 runs (6 atoms, 72 k-points): from 7 s (bands at 15 k-points) to 18 s (bands at 139 k-points) on 4 vCPUs (Intel Xeon), summing to 37 s.", "r²SCAN+SOC single point with band energies (6 atoms, 72 k-points, with a search for the band edges over many further k-points): 10 s on 16 vCPUs (Intel Xeon).", "Together these used 6.3 vCPU-minutes."]}}